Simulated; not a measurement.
{"formula": "CdC6O4Cl2·3H2O", "space_group": "C2/c", "property": "surface energy and band edges", "of": {"face": "(0 1 0)", "termination": "2 H, with O at 0.56 Å, 2 H at 1.88 Å, half a plane of O4H4 at 2.87 Å, 2 Cl at 4.33 Å, Cd at 4.47 Å, 2 O at 4.58 Å, 4 C at 5.47 Å and 2 O at 6.27 Å beneath it as cut"}, "method": {"name": "r²SCAN+rVV10 on a slab", "program": "dft"}, "notes": ["The cut isn't flat, but goes round some atoms.", "The cut breaks only hydrogen bonds, 6.0 H···O (1.79 Å) per nm², for the two new faces together.", "The slab is bare and stoichiometric. A learned potential (PET-OMat) chose its cut and starting positions, from which r²SCAN+rVV10 relaxed it.", "The remaining notes are on the crystal's structure and ground state.", "The gap of an oxide of Zn, Cd, In or tetravalent Sn in r²SCAN+rVV10 is often half the real one."], "caution": "Some of these results are doubtful; see the notes after them.", "structure": {"cell": {"a": 4.727, "b": 14.462, "c": 14.026, "beta": 91.37}, "sites": [["Cd", "4e", 0, 0.1089, 0.25], ["H", "8f", 0.1244, 0.2004, 0.7896], ["H", "8f", 0.1015, 0.4981, 0.8552], ["H", "8f", 0.1839, 0.0706, 0.6929], ["C", "8f", 0.0369, 0.3197, 0.4813], ["C", "8f", 0.0624, 0.2462, 0.4178], ["C", "8f", 0.2006, 0.325, 0.5655], ["O", "4e", 0, 0.8386, 0.25], ["O", "8f", 0.0995, 0.2331, 0.1533], ["O", "8f", 0.1644, 0.3837, 0.6298], ["O", "8f", 0.2155, -0.0065, 0.173], ["Cl", "8f", 0.2239, 0.4014, 0.0405]], "relaxed_in": "r²SCAN+rVV10", "starting_structure": "a measured one from the Crystallography Open Database", "slab": {"atoms": 88, "thickness_A": 14.5, "surface_cell": {"a": 4.73, "b": 14.69, "gamma": 107.4}}}, "values": {"surface_energy_J_per_m2": null, "ionisation_energy_eV": null, "electron_affinity_eV": null}, "ground_state": {"method": "r²SCAN+rVV10", "program": "dft", "energy_above_hull_meV_per_atom": 218, "magnetic_order": "none"}, "notes_on_the_results": {"notes": ["More than 3.5 Å below the face, neighbouring atoms move 0.5 Å against each other as the slab relaxes, so it may no longer be a piece of this crystal. So its figures are unreliable, and none is given as a value.", "The remaining notes are on the crystal's structure and ground state.", "Its volume ends 5% smaller than in the measured structure from which it began. The calculation leaves out thermal and zero-point expansion."], "on_the_method": {"known_error": "None applies, since it gives no value."}}, "run_times": {"this_property": ["The learned potential PET-OMat, first guess at the structure, which DFT may not use (44 atoms): 11 s on 4 vCPUs (Intel Xeon).", "The learned potential PET-OMat, screening and relaxations of candidate slabs, 7 runs: from 8 s (at most 128 atoms) to 21 min (at most 200 atoms, 10 faces) on 16 vCPUs, summing to 61 min.", "r²SCAN+rVV10 relaxation in a fixed cell, 7 runs (cell with vacuum): from 89 s (88 atoms, 8 k-points, 10 steps) to 7.5 min (176 atoms, 10 k-points, 11 steps) on 16 vCPUs, summing to 19 min.", "r²SCAN+rVV10 single point, 16 runs: from 9 s (44 atoms, 36 k-points) to 17 min (220 atoms, 32 k-points, cell with vacuum) on 16 vCPUs, summing to 33 min.", "r²SCAN+rVV10 single point with band energies, 5 runs: from 8 s (44 atoms, 20 k-points, bands at 1 k-point) to 5.5 min (132 atoms, 10 k-points, bands at 22 k-points, cell with vacuum) on 16 vCPUs (Intel Xeon), summing to 13 min.", "HSE06 single point with band energies (44 atoms, 45 k-points, bands at 4 k-points): 89 s on 32 vCPUs (Intel Xeon).", "HSE06 single point, 2 runs (cell with vacuum): 3.0 min (132 atoms, 4 k-points) and 3.0 min (88 atoms, 3 k-points) on 16 vCPUs.", "Together these used 36 vCPU-hours.", "These runs were for 5 cuts of its faces together."]}}